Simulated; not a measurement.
{"formula": "Y8Ir", "space_group": "P-62m", "property": "Mössbauer parameters", "of": {"nucleus": "193Ir"}, "method": {"name": "r²SCAN", "program": "dft", "known_error": "These runs use the DFT code's usual PAW data, as the ground state did."}, "notes": ["The hyperfine field rests on the calculated magnetic order, leaves out its orbital and dipolar parts, which can be as large, and isn't given as a value. It has hardly been tested at this nucleus, and may be several times off.", "Spin–orbit coupling is left out, which can move the gradients at and beside Ir. In our tests it moved some heavy elements' by next to nothing, and Bi's in Bi₂Se₃ by over half.", "The gradients are those of the magnetic state, whose order, uneven filling of the orbitals or slight distortion can give a site a gradient or an asymmetry that the structure's symmetry forbids."], "caution": "The crystal's structure or ground state is in some doubt; see the notes after the results.", "values": {"sites": {"Ir": {"isomer_shift_mm_per_s": 2.45, "quadrupole_splitting_mm_per_s": 3.48, "Vzz_1e21_V_per_m2": 22.5, "asymmetry": 0, "Vzz_axis": "along c", "contact_hyperfine_field_T": null}}}, "structure": {"cell": {"a": 9.183, "c": 3.732}, "sites": [["Y", "2c", "1/3", "2/3", 0], ["Y", "3f", 0.2351, 0, 0], ["Y", "3g", 0.6133, 0, 0.5], ["Ir", "1b", 0, 0, 0.5]], "relaxed_in": "r²SCAN", "starting_structure": "a calculated one from the Open Quantum Materials Database"}, "ground_state": {"method": "r²SCAN", "program": "dft", "energy_above_hull_meV_per_atom": 64, "magnetic_order": "ferromagnetic", "kind_of_order_is_decided_in_this_method": false}, "notes_on_the_results": {"notes": ["The parameters are for atoms at rest. Velocities are for the γ ray of 73 keV. The splitting has the sign of eQVzz, for the ground level's tabulated quadrupole moment Q of +751 mb (Stone, IAEA, INDC(NDS)-0833, 2021).", "At Ir the calculation gives a contact hyperfine field of −34.8 T, counted as positive along the crystal's net spin moment.", "By Löwdin's projections in the DFT code, Ir's d orbitals hold 8.22 electrons, and dxy + dx²−y² − (dxz + dyz)/2 − dz² is −0.01, with z along the axis of Vzz. These counts move charge from anions to cations, so they compare only between sites with like neighbours, and to about 0.03 electron. A positive imbalance makes Vzz more positive, but uneven p orbitals, which aren't counted, often outweigh it.", "The isomer shift is against Ir metal, from the density at the nucleus by a straight line that is fitted to the measured shifts of 7 sites. So few sites make the known error itself unsure, and five of them are complex ions, which we calculated in salts of our own choice.", "The remaining notes are on the crystal's structure and ground state.", "The magnetic order is undecided, since the lowest states are too close to rank with confidence. DFT often gives a metal weak moments that the real one lacks, so this one's may not be real."]}, "run_times": {"this_property": ["r²SCAN single point with electric field gradients (9 atoms, 1,782 k-points, spin-polarised): 7.5 min on 4 vCPUs (Intel Xeon).", "r²SCAN single point with electric field gradients on a coarser k-mesh as a check (9 atoms, 833 k-points, spin-polarised): 10 min on 4 vCPUs (Intel Xeon).", "r²SCAN single point (9 atoms, 468 k-points, spin-polarised): 42 s on 16 vCPUs (AMD EPYC).", "Together these used 83 vCPU-minutes."]}}